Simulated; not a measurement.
{"formula": "HfMnAu6", "space_group": "C2/m", "property": "electric field gradients and quadrupole couplings", "method": {"name": "r²SCAN", "program": "dft", "known_error": "These runs use the DFT code's usual PAW data, as the ground state did."}, "notes": ["The gradients are for atoms at rest. Vzz is the tensor's principal value of largest size. A coupling is the size of eQVzz/h, for the isotope's tabulated quadrupole moment Q (Stone, IAEA, INDC(NDS)-0833, 2021). A site's number counts its element's sites in the structure's order.", "Spin–orbit coupling is left out, which can move the gradients at and beside Hf and Au. In our tests it moved some heavy elements' by next to nothing, and Bi's in Bi₂Se₃ by over half.", "The gradients are those of the magnetic state, whose order, uneven filling of the orbitals or slight distortion can give a site a gradient or an asymmetry that the structure's symmetry forbids. Where it makes a site's atoms differ, the largest is given. An NQR line leaves out the hyperfine field of that order, which would split it.", "The remaining notes are on the crystal's structure and ground state.", "r²SCAN can give a metal moments that are too large, or that the real one lacks, and can choose the wrong order."], "caution": "Some of these results are doubtful; see the notes after them.", "values": {"sites": {"Hf": {"Vzz_1e21_V_per_m2": 6.3, "asymmetry": 0.52, "isotope": "177Hf", "quadrupole_coupling_size_MHz": 513, "highest_NQR_line_MHz": 107}, "Mn": {"Vzz_1e21_V_per_m2": 0.55, "asymmetry": 0.1, "isotope": "55Mn", "quadrupole_coupling_size_MHz": 4.42, "highest_NQR_line_MHz": 1.32}, "Au1": {"Vzz_1e21_V_per_m2": -6.22, "asymmetry": 0.58, "Vzz_axis": "at 34° to its shortest bond (to Mn)", "isotope": "197Au", "quadrupole_coupling_size_MHz": 82.2, "highest_NQR_line_MHz": 43.4}, "Au2": {"Vzz_1e21_V_per_m2": -4.54, "asymmetry": 0.72, "Vzz_axis": "at 57° to its shortest bond (to Au)", "isotope": "197Au", "quadrupole_coupling_size_MHz": 60.1, "highest_NQR_line_MHz": 32.6}, "Au3": {"Vzz_1e21_V_per_m2": 2.87, "asymmetry": 0.82, "Vzz_axis": "along b", "isotope": "197Au", "quadrupole_coupling_size_MHz": 37.9, "highest_NQR_line_MHz": 21.0}}}, "structure": {"cell": {"a": 9.1, "b": 4.157, "c": 8.368, "beta": 117.65}, "sites": [["Hf", "2a", 0, 0, 0], ["Mn", "2c", 0, 0, 0.5], ["Au", "4i", 0.2484, 0, 0.8734], ["Au", "4i", 0.2519, 0, 0.3767], ["Au", "4i", 0.4982, 0, 0.7499]], "relaxed_in": "r²SCAN", "starting_structure": "a calculated one from the Alexandria database"}, "ground_state": {"method": "r²SCAN", "program": "dft", "energy_above_hull_meV_per_atom": 43, "magnetic_order": "ferromagnetic"}, "notes_on_the_results": {"notes": ["By Löwdin's projections in the DFT code, Au1's d orbitals hold 9.63 electrons, and dxy + dx²−y² − (dxz + dyz)/2 − dz² is +0.01, with z along the axis of Vzz; Au2's d orbitals hold 9.71 electrons, and dxy + dx²−y² − (dxz + dyz)/2 − dz² is 0.00, with z along the axis of Vzz; Au3's d orbitals hold 9.68 electrons, and dxy + dx²−y² − (dxz + dyz)/2 − dz² is +0.02, with z along the axis of Vzz. These counts move charge from anions to cations, so they compare only between sites with like neighbours, and to about 0.03 electron. A positive imbalance makes Vzz more positive, but uneven p orbitals, which aren't counted, often outweigh it.", "The gradient at Au1, Au2 and Au3 is less sure than the known error says. Those of linear gold(I) were 11 to 38% too small, and those of square-planar gold(III) up to 1.9 mm/s off, most of all where the measured one is near zero.", "At Hf and Mn, a coarser mesh of k-points may change the gradient by up to a quarter, or by 0.04 × 10²¹ V/m² where it is small.", "Where the asymmetry is near 1, Vzz's sign and axis say little."]}, "run_times": {"this_property": ["r²SCAN single point with electric field gradients (8 atoms, 2,880 k-points, spin-polarised): 4.6 min on 16 vCPUs (Intel Xeon).", "r²SCAN single point with electric field gradients on a coarser k-mesh as a check (8 atoms, 1,500 k-points, spin-polarised): 2.5 min on 16 vCPUs (Intel Xeon).", "r²SCAN single point (8 atoms, 768 k-points, spin-polarised): 64 s on 16 vCPUs (AMD EPYC).", "Together these used 2.2 vCPU-hours."]}}